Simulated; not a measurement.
{"formula": "CrFeCo14", "space_group": "P4/mmm", "property": "orbital make-up of the electronic states", "method": {"name": "r²SCAN, with Löwdin's projections of the states", "program": "our DFT code", "known_error": "In our tests on 61 crystals, our DFT code and VASP agreed within 0.05 eV on a centre and 1 point on a share nine times in ten, but another choice of orbitals often changes a share by 10 to 60% of itself, and typically moves a centre by 0.1 eV, or by 0.3 for an early metal's d and 0.7 for a metal's p."}, "notes": ["Our DFT code projects the states on free atoms' orbitals, made orthogonal by Löwdin's method, and our own script averages over energy, so counts and shares are approximate.", "A shell's centre is the mean energy of the middle 80% of its filled states, over all its element's atoms, and its marks are the means around their 10% and 90% points. Its count includes its share of the bonds, so a formally empty shell has one too.", "Energies are from the Fermi level, and states are counted down to −12 eV, or −17 for Cr 3d. A shell may have gaps between its marks, so its centre is a mean and needn't be a level. Weight in a distant band can pull a mark far out, and the centre too.", "Densities of states are of both spins, and are converged to about 5%, except beside narrow peaks and in dips. Those at the Fermi level are averaged over about 0.1 eV, so beside a steep edge they take in its tail.", "The rest of the states lies in shells that aren't named, such as most elements' outer s, or in no orbital, as between the atoms. Most metals' empty p shells aren't projected on, so their neighbours' counts and shares take in part of that weight.", "The remaining notes are on the crystal's structure and ground state.", "r²SCAN puts the magnetic metals Cr, Fe and Co too low in energy beside many of their compounds, so one that has been made can seem unstable, most of all where that element is among its competing phases.", "r²SCAN can give a metal moments that are too large, or that the real one lacks, and can choose the wrong order."], "structure": {"cell": {"a": 5.002, "c": 7.055}, "sites": [["Cr", "1a", 0, 0, 0], ["Fe", "1c", 0.5, 0.5, 0], ["Co", "1b", 0, 0, 0.5], ["Co", "1d", 0.5, 0.5, 0.5], ["Co", "2e", 0, 0.5, 0.5], ["Co", "2f", 0, 0.5, 0], ["Co", "8r", 0.2502, 0.2502, 0.254]], "relaxed_in": "r²SCAN", "starting_structure": "a calculated one from the Alexandria database"}, "values": {"filled_shells": {"Cr 3d": {"electrons_per_atom": 5.1, "centre_eV": -3.07, "lower_mark_eV": -5.0, "upper_mark_eV": -0.7}, "Fe 3d": {"electrons_per_atom": 6.7, "centre_eV": -3.25, "lower_mark_eV": -5.3, "upper_mark_eV": -1.1}, "Co 3d": {"electrons_per_atom": 7.8, "centre_eV": -2.94, "lower_mark_eV": -5.0, "upper_mark_eV": -1.0}}, "states_at_the_fermi_level_per_eV_per_atom": 0.65, "mean_states_per_eV_per_atom_in_ranges_from_the_fermi_level": {"−1.5 to 0 eV": 0.94, "−0.3 to 0 eV": 0.58, "0 to 0.3 eV": 0.91, "0 to 1.5 eV": 1.24}, "shares_at_the_fermi_level_percent": {"Co 3d": 74, "Cr 3d": 8, "Fe 3d": 5, "the rest": 12}, "states_at_the_fermi_level_per_eV_per_atom_of_its_element": {"Cr 3d": 0.86, "Fe 3d": 0.52, "Co 3d": 0.55}}, "ground_state": {"method": "r²SCAN", "program": "our DFT code", "energy_above_hull_meV_per_atom": 84, "magnetic_order": "ferrimagnetic"}, "notes_on_the_results": {"notes": ["Within 1.5 eV of the Fermi level the density of states, per eV and atom and averaged over about 0.1 eV, is highest (1.56) at +1.05 eV. Within 1.5 eV of the Fermi level it is lowest (0.59) at −0.10 eV."]}, "run_times": {"this_property": ["Our DFT code, r²SCAN single point with density of states (16 atoms, 245 k-points, 1,690-point k-mesh for the density of states, spin-polarised): 2.8 min on 16 vCPUs (Intel Xeon)."]}}